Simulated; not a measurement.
{"formula": "TiW2", "space_group": "Fmmm", "property": "plasma frequency and Fermi velocity", "method": {"name": "r²SCAN", "program": "The DFT code and BoltzTraP2 26.3.1", "known_error": "In our tests on 28 metals, its plasma frequencies missed the measured ones by 13% in the median and were mostly too high, most of all in the magnets Fe and FeSn, at 1.7 and 2.6 times the measured."}, "notes": ["BoltzTraP2 interpolated the bands from 2942 irreducible k-points. The sums over the Fermi surface are at 300 K, without spin–orbit coupling, averaged over magnetic domains. The plasma frequency is Drude's, unscreened. All electrons are taken to have one mean free path λ, which isn't calculated. Correlations that make electrons heavier are left out.", "These are the figures of the magnetic order that is given, and can change much with that order."], "caution": "The crystal's structure or ground state is in some doubt; see the notes after the results.", "values": {"plasma_frequency_eV": 6.01, "rms_fermi_velocity_1e5_m_per_s": 5.11, "resistivity_times_mean_free_path_1e-16_ohm_m2": 7.67, "lowest_plasma_frequency_eV": 5.45, "highest_plasma_frequency_eV": 6.54, "resistivity_times_mean_free_path_along_best_axis_1e-16_ohm_m2": 6.55, "resistivity_times_mean_free_path_along_worst_axis_1e-16_ohm_m2": 9.15}, "structure": {"cell": {"a": 3.165, "b": 4.496, "c": 13.486}, "sites": [["Ti", "4a", 0, 0, 0], ["W", "8i", 0, 0, 0.332]], "relaxed_in": "r²SCAN", "starting_structure": "a calculated one, made by putting other elements into a structure from the Materials Project or the Crystallography Open Database and relaxing it with the learned potential PET-OMat"}, "ground_state": {"method": "r²SCAN", "program": "dft", "energy_above_hull_meV_per_atom": 64, "magnetic_order": "antiferromagnetic", "kind_of_order_is_decided_in_this_method": false}, "notes_on_the_results": {"notes": ["The plasma frequency is 6.54 eV along a, 6.00 along b and 5.45 along c, with a root mean square of 6.01. On their own k-mesh, these sums have 0.85 states per eV and atom at the Fermi level.", "The resistivity times λ is 6.55 × 10⁻¹⁶ Ω m² along a, 7.75 along b and 9.15 along c, with a harmonic mean of 7.67.", "The remaining notes are on the crystal's structure and ground state.", "Another structure of this formula, one built by analogy with a form of Ti₂W₃Mo, in space group P-3m1, lies 54 meV per atom below the crystal.", "The magnetic order is undecided, since the lowest states are too close to rank with confidence. Only some starts reach its moments, and DFT often gives such a metal moments that the real one lacks, so this one's may not be real.", "In its magnetic order, a distortion strains the crystal by up to 0.4%, which is averaged out in the structure that is given."]}, "run_times": {"this_property": ["r²SCAN single point with band energies, 8 runs (6 atoms, 2,304 k-points, spin-polarised): from 42 s (bands at 981 k-points) to 73 s (bands at 320 k-points) on 16 vCPUs, summing to 7.6 min.", "BoltzTraP2, band interpolation and Boltzmann transport, 3 runs (6 atoms, 14 bands): from 10 s (380 irreducible k-points) to 54 s (2,942 irreducible k-points) on 4 vCPUs (AMD EPYC), summing to 83 s.", "Together these used 2.1 vCPU-hours."]}}